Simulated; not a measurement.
{"formula": "Pb2Ti3O8", "space_group": "C2/m", "property": "point defect", "of": {"defect": "Ti on Pb's site"}, "method": {"name": "HSE06 supercell at one k-point, with the atoms held where r²SCAN+rVV10 left them after a search in PBEsol, and corrected for its size", "program": "VASP 6.6.1, with our DFT code for the band gap and the permittivities, and pydefect 0.10.1 for the correction", "known_error": "This sort of defect wasn't checked systematically, but donors' levels deeper than 0.1 eV were 0.3 eV from measured ones on average, and anion vacancies' 0.5 eV."}, "notes": ["Charges from +2 to 0 were calculated, in a supercell of 65 atoms whose images lie 9.7 Å apart. There, at one mean-value k-point, away from Γ, VASP relaxed eleven defect structures with PBEsol, and then, with r²SCAN+rVV10, the best at each charge that the defect held. A relaxation stops, often at its first step in the second functional, once it is predicted to gain under 4 meV more in the first or 8 meV in the second, and that gain is counted. One that runs out of steps may have up to 50 meV left. The size correction (after Kumagai and Oba) uses a static permittivity of 27 to 83 by axis.", "Where Ti has a partly filled d or f shell, its levels are less sure, since its structures and spins come from semilocal functionals, and a hybrid too can misplace such a shell.", "Each charge's spin was chosen at a k-point that splits degenerate levels, and in PBEsol unless another came close there, so a higher one may be the true one. Only the nearest neighbours are listed, so longer bonds may be left out.", "In such a compound of Pb and Ti, HSE06's gap may be too wide as well as too narrow, and the levels' depths err with it.", "The remaining notes are on the crystal's structure and ground state.", "The gap in r²SCAN+rVV10 is typically 20 to 30% too narrow, by our tests."], "caution": "Some of these results are doubtful; see the notes after them.", "values": {"host_band_gap_eV": 2.81, "stable_charges": null, "transition_levels": [{"charges": "+2/+1", "above_valence_band_eV": null, "below_conduction_band_eV": null}, {"charges": "+1/0", "above_valence_band_eV": null, "below_conduction_band_eV": null}]}, "structure": {"cell": {"a": 12.214, "b": 5.999, "c": 5.133, "beta": 109.71}, "sites": [["Pb", "4i", 0.2933, 0, 0.8368], ["Ti", "2a", 0, 0, 0], ["Ti", "4h", 0, 0.2591, 0.5], ["O", "4i", 0.0874, 0, 0.3974], ["O", "4i", 0.4022, 0, 0.5365], ["O", "8j", 0.0905, 0.2273, 0.8908]], "relaxed_in": "r²SCAN+rVV10", "starting_structure": "a calculated one, made by putting other elements into a structure from the Materials Project or the Crystallography Open Database and relaxing it with the learned potential PET-OMat"}, "ground_state": {"method": "r²SCAN+rVV10", "program": "our DFT code", "energy_above_hull_meV_per_atom": 39, "magnetic_order": "none"}, "notes_on_the_results": {"notes": ["VASP then ran HSE06 on two of the defect's structures and on the perfect cell, with the atoms held. Those are the states that were stable in r²SCAN or might become so, with any other spin that lay lowest in PBEsol but that neither of the two could hold, and the hybrid hasn't tested any other charge. The valence-band top is the perfect cell's highest level, moved by r²SCAN's step from its k-point to the true top, and the gap of 2.8 eV is HSE06's by our DFT code. These values leave out spin–orbit coupling, which narrows the ground state's gap by 0.06 eV.", "The study in r²SCAN has these doubts. A separate search, for the crystal's doping limits, found this defect lower, with a formation energy at the valence-band top of −2.58 eV at a charge of +2. So which charges are stable isn't settled, nor is any level or energy that this undercuts. By this method an electron also traps itself in the perfect crystal, by 0.34 eV, so no more than the rest of its depth binds it to the defect. The hybrid ran only on its structures, so a level beside a charge of +2, +1 and 0 isn't settled here either.", "As the Fermi level rises through the gap, the defect's charge seems to go from +2 to +1, then 0. (+2/+1) isn't settled, and came out 2.27 eV above the valence-band top and 0.54 eV below the conduction-band bottom. (+1/0) isn't settled: at a charge of 0, a further electron may well be held like the one before it, but this method can't show by how much. It isn't known whether the defect can turn negative.", "Counting from the valence-band top, the study from r²SCAN+rVV10's energies, in the same gap, has (+2/+1) at 2.26 eV; (+1/0) not settled. That study's energy at a charge of +1 isn't plain r²SCAN's, whose self-interaction tends to spread a carrier. The trapped electron's energy is taken from its orbital, as calculated in the same structure without that carrier. Not all of that study's levels are settled.", "At a charge of +2, it has 5 O at 1.82 to 2.95 Å, where Pb had 4 O at 2.30 to 2.75 Å, and lies 0.4 Å off the site, and one O atom has moved 1.1 Å towards the defect's site. At a charge of +1, with one unpaired electron and 85% of the atoms' spin on two Ti, it has 5 O at 1.82 to 2.95 Å, where Pb had 4 O at 2.30 to 2.75 Å, and lies 0.4 Å off the site, and one O atom has moved 1.1 Å towards the defect's site.", "With self-interaction taken out, the study in r²SCAN traps an electron 0.55 eV from the conduction-band bottom, at a charge of +1. Methods can differ by half an eV or more on such a carrier, even on one structure."]}, "run_times": {"this_property": ["Our DFT code, r²SCAN single point, 2 runs (13 atoms): 8 s (60 k-points) and 14 s (240 k-points) on 4 vCPUs (Intel Xeon 6975P-C).", "Our DFT code, r²SCAN single point with band energies, 3 runs (13 atoms): from 10 s (60 k-points, bands at 10 k-points) to 32 s (60 k-points, bands at 116 k-points) on 4 vCPUs, summing to 56 s.", "Our DFT code, HSE06 single point (13 atoms, 60 k-points): 39 s on 16 vCPUs (AMD EPYC).", "Our DFT code, r²SCAN DFPT Γ-point phonons, permittivity and Born charges with their ground state (13 atoms, 84 k-points, further k-points of its own for the field's response): 1.9 min on 4 vCPUs (Intel Xeon Platinum 8488C).", "pydefect, finite-size charge corrections, 21 runs: 2 to 6 s each on 4 vCPUs (AMD EPYC), summing to 65 s.", "Its runs, timed or not, include those on the perfect crystal, and the semilocal search for the defect's structures."]}}